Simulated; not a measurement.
{"formula": "ScSb3Te6", "space_group": "R-3m", "property": "one free layer's structure and bands, and the energy to peel it off the crystal", "method": {"name": "r²SCAN+rVV10, with HSE06 for the gap that is marked so", "program": "dft", "known_error": "In our tests its exfoliation energies lay within the wide scatter of measurements for three crystals and 35% under the one measurement for a fourth, the gaps of 11 monolayers were on average a fifth narrower than tunnelling spectra give on a substrate (which itself narrows them), and the ionisation energies of three dichalcogenides were within 0.15 eV of the usual values on a substrate, so that with the narrow gaps their affinities came out 0.4 to 0.6 eV too large, while wide-gap BN's ionisation energy was 1.5 eV too small. Those tests were all without HSE06."}, "notes": ["Here k is in the reciprocal vectors of the layer's cell.", "The layer's other figures leave out spin–orbit coupling.", "The shortest contact between the crystal's layers is Te–Te.", "The layer was relaxed with about 14 Å of vacuum between its images, keeping its symmetry, and wasn't tested for distortions or unstable vibrations. Its cell is converged to about 0.3% by its stress, with any steps made between relaxations in fixed cells.", "The space group and the ground state are the bulk crystal's, as are the sizes of the errors in the later notes, though their warnings about the method hold for the layer too.", "The remaining notes are on the crystal's structure and ground state.", "Without spin–orbit coupling, a narrow gap in r²SCAN+rVV10 of a compound of Sb, Te, Hg or Tl can be too wide as well as too narrow."], "caution": "Some of these results are doubtful; see the notes after them.", "structure": {"free_layer": {"layer_group_in_its_standard_setting": "p-3m1", "cell": {"a": 8.46, "b": 8.46, "gamma": 120.0}, "columns": ["element", "x", "y", "height_Å"], "atoms": [["Sc", 0.6667, 0.3333, -1.758], ["Sc", 0.3333, 0.6667, 1.758], ["Sb", 0.1659, 0.3317, -2.043], ["Sb", 0.1659, 0.8341, -2.043], ["Sb", 0.6683, 0.8341, -2.043], ["Sb", 0.3317, 0.1659, 2.043], ["Sb", 0.8341, 0.1659, 2.043], ["Sb", 0.8341, 0.6683, 2.043], ["Te", 0.3333, 0.6667, -3.761], ["Te", 0.3518, 0.1759, -3.57], ["Te", 0.8241, 0.1759, -3.57], ["Te", 0.8241, 0.6482, -3.57], ["Te", 0.0, 0.0, 0.0], ["Te", 0.0, 0.5, 0.0], ["Te", 0.5, 0.0, 0.0], ["Te", 0.5, 0.5, 0.0], ["Te", 0.1759, 0.3518, 3.57], ["Te", 0.1759, 0.8241, 3.57], ["Te", 0.6482, 0.8241, 3.57], ["Te", 0.6667, 0.3333, 3.761]], "relaxed_in": "r²SCAN+rVV10"}, "bulk_crystal": {"cell": {"a": 8.486, "c": 31.159}, "sites": [["Sc", "6c", 0, 0, 0.3897], ["Sb", "18h", 0.166, 0.834, 0.9348], ["Te", "3a", 0, 0, 0], ["Te", "6c", 0, 0, 0.2133], ["Te", "9e", 0.5, 0, 0], ["Te", "18h", 0.1575, 0.8425, 0.5524]], "relaxed_in": "r²SCAN+rVV10", "starting_structure": "an ordered model of a disordered alloy, made by putting other elements into a structure from the Materials Project or the Crystallography Open Database and relaxing it with the learned potential PET-OMat"}}, "values": {"exfoliation_energy_meV_per_Å2": 18.5, "exfoliation_energy_meV_per_atom": 58, "exfoliation_energy_from_a_better_stacking_meV_per_Å2": 18.7, "layer_band_gap_eV": 0.85, "layer_gap_is_direct": false, "layer_least_direct_gap_eV": 1.08, "layer_valence_top_at": "a point near k = (0.42, 0.17)", "layer_conduction_bottom_at": "Γ", "layer_band_gap_hse06_eV": 1.14, "layer_band_gap_with_spin_orbit_eV": 0.8, "layer_ionisation_energy_eV": 5.3, "layer_electron_affinity_eV": 4.44, "layer_magnetic_order": "none", "layer_thickness_between_outermost_nuclei_Å": 7.52, "layer_strain_when_freed_percent": -0.3, "layer_spacing_in_the_crystal_Å": 10.39, "shortest_contact_between_layers_Å": 4.0}, "ground_state": {"method": "r²SCAN+rVV10", "program": "dft", "energy_above_hull_meV_per_atom": 8, "magnetic_order": "none"}, "notes_on_the_results": {"notes": ["By an estimate from runs of rigid layers, the crystal would gain 0.2 meV/Å² by sliding its layers to another stacking.", "Where the edges lie is less sure than the gap, since other valleys may come close.", "In HSE06, by the DFT code, at the same positions and without spin–orbit coupling, the layer's gap is 1.14 eV, indirect by 0.23 eV. The crystal's gap in HSE06 is 0.98 eV.", "In the DFT code's r²SCAN+rVV10, the layer's gap is 0.80 eV with spin–orbit coupling and 0.85 eV without."]}, "run_times": {"this_property": ["r²SCAN+rVV10 single point, 8 runs (20 atoms, 4×4×4 k-mesh): 8 to 15 s each on 16 vCPUs (AMD EPYC), summing to 94 s.", "r²SCAN+rVV10 single point, 3 runs (20 atoms, cell with vacuum): from 21 s (16 k-points) to 35 s (9 k-points) on 4 vCPUs, summing to 79 s.", "r²SCAN+rVV10 relaxation in a fixed cell, 3 runs (20 atoms, 16 k-points, cell with vacuum): from 15 s (5 steps) to 16 s (4 steps) on 16 vCPUs (AMD EPYC), summing to 46 s.", "r²SCAN+rVV10 single point with band energies, 4 runs (20 atoms, 16 k-points, cell with vacuum): from 28 s to 31 s (both of those: bands at 33 k-points) on 16 vCPUs (AMD EPYC), summing to 1.9 min.", "HSE06 single point with band energies, 2 runs (20 atoms, bands at 3 k-points): 35 s (4 k-points, cell with vacuum) and 45 s (25 k-points) on 32 vCPUs (AMD EPYC).", "r²SCAN+rVV10+SOC single point with band energies (20 atoms, 9 k-points, bands at 12 k-points, cell with vacuum): 72 s on 16 vCPUs (AMD EPYC).", "Together these used 2.3 vCPU-hours."]}}